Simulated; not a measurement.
{"formula": "RhV3S6", "space_group": "P-1", "property": "band gap", "method": {"name": "HSE06, without phonons or spin–orbit coupling", "program": "dft", "known_error": "In our tests on 44 magnetic insulators of 3d metals, HSE06 missed the measured gap, mostly an edge of absorption, by 0.7 eV on average, and was usually too wide."}, "notes": ["Whether the gap is direct is judged in the zone of the magnetic cell, which is twice as large as the crystal's primitive cell and folds its bands.", "HSE06 can open a false gap in a magnetic chalcogenide, pnictide or intermetallic compound of V, Cr, Fe, Co or Ni that is really a metal, or make a real gap far too wide: in one of our tests three times the measured one.", "The remaining notes are on the crystal's structure and ground state.", "r²SCAN can give a metal moments that are too large, or that the real one lacks, and can choose the wrong order."], "caution": "The crystal's structure or ground state is in some doubt; see the notes after the results.", "structure": {"cell": {"a": 5.844, "b": 5.91, "c": 6.522, "alpha": 90.22, "beta": 116.41, "gamma": 120.05}, "sites": [["Rh", "1a", 0, 0, 0], ["V", "1g", 0, 0.5, 0.5], ["V", "2i", 0.3513, 0.1745, 0.5157], ["S", "2i", 0.1584, 0.9132, 0.7462], ["S", "2i", 0.1577, 0.7457, 0.2449], ["S", "2i", 0.4986, 0.5899, 0.7507]], "relaxed_in": "r²SCAN", "starting_structure": "a calculated one from the Alexandria database"}, "values": {"band_gap_eV": 1.03, "gap_type": "indirect", "least_direct_gap_eV": 1.1}, "ground_state": {"method": "r²SCAN", "program": "dft", "energy_above_hull_meV_per_atom": 40, "band_gap_eV": 0.0, "magnetic_order": "antiferromagnetic"}, "notes_on_the_results": {"notes": ["The structure was relaxed as a metal's, since r²SCAN leaves it no gap.", "The remaining notes are on the crystal's structure and ground state.", "The ground state's bands, in r²SCAN, touch or overlap only slightly, and that functional can close a real gap."]}, "run_times": {"this_property": ["HSE06 single point with band energies (20 atoms, 60 k-points, bands at 11 k-points, spin-polarised): 2.1 min on 32 vCPUs (AMD EPYC)."]}}